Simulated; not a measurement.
{"subject": "cubic SrTiO₃ with La on 3.7% of the Sr sites (6.2×10²⁰ cm⁻³)", "series": ["Dopants on 3.7% of the Sr sites of cubic SrTiO₃ (6.2×10²⁰ cm⁻³)", "La on Sr in cubic SrTiO₃"], "host": {"name": "cubic SrTiO₃", "space_group": "Pm-3m", "conventional_vectors_ang": {"a": [3.907, 0.0, 0.0], "b": [0.0, 3.907, 0.0], "c": [0.0, 0.0, 3.907]}, "about": "Its lattice was relaxed beforehand in our DFT code, with r²SCAN. It's kept cubic, as at room temperature, though its octahedra would turn at 0 K.", "conduction_edge_at": "Γ", "valence_edge_at": "R"}, "cell": {"about": "One neutral dopant in a periodic cell with the undoped lattice, so the dopants form an ordered array, all of them substitutional, with no pairs, clusters or compensating defects. It doesn't show whether so much can be dissolved, or how much of it would be active in a real sample. In particular, one neutral dopant can't form a negative DX centre by taking another's electron.", "formula": "Sr26Ti27O81La", "nearest_dopants_apart_ang": 11.7, "vectors_ang": [[11.72, 0.0, 0.0], [0.0, 11.72, 0.0], [0.0, 0.0, 11.72]]}, "structure": {"method": "r²SCAN in VASP 6.6.1 (our patched build), on a k-mesh of 3×3×3, through Γ, with our own optimiser. PBEsol first relaxed 6 starts with no symmetry in a cell of 80 atoms: the dopant on its site, with its neighbours moved out or in, with a bond broken in either of two ways, and shaken. r²SCAN then relaxed the lowest few there, each with the symmetry that it nearly had, and the best once more with no symmetry and a bond stretched. The lowest, and up to three others that might be lower at this concentration, were then relaxed in this cell. A form with less symmetry is taken only if it's lower by about 0.03 eV. In r²SCAN, a dopant whose valence differs from the replaced atom's began with a moment, and unless one is given lost it, or was lower without it. A hybrid's own relaxation, which wasn't run, might trap a carrier that this leaves free.", "site": "Sr site, beside 12 O", "point_group": "m-3m", "keeps_the_site's_symmetry": true, "dopant's_move_ang": 0.0, "bonds_ang": ["O 2.713", "O 2.713", "O 2.713", "O 2.713", "O 2.713", "O 2.713", "O 2.713", "O 2.713", "O 2.713", "O 2.713", "O 2.713", "O 2.713"], "the_replaced_atom's_bonds_ang": ["O 2.762", "O 2.762", "O 2.762", "O 2.762", "O 2.762", "O 2.762", "O 2.762", "O 2.762", "O 2.762", "O 2.762", "O 2.762", "O 2.762"], "atoms_near_the_dopant_ang": ["La 0.000 0.000 0.000", "O 0.000 1.918 1.918", "O 1.918 0.000 1.918", "O 1.918 1.918 0.000", "O 0.000 1.918 -1.918", "O 1.918 0.000 -1.918", "O 0.000 -1.918 1.918", "O 1.918 -1.918 0.000", "O 0.000 -1.918 -1.918", "O -1.918 0.000 1.918", "O -1.918 1.918 0.000", "O -1.918 0.000 -1.918", "O -1.918 -1.918 0.000", "Ti 1.962 1.962 1.962", "Ti 1.962 1.962 -1.962", "Ti 1.962 -1.962 1.962", "Ti 1.962 -1.962 -1.962", "Ti -1.962 1.962 1.962", "Ti -1.962 1.962 -1.962", "Ti -1.962 -1.962 1.962", "Ti -1.962 -1.962 -1.962", "Sr 0.000 0.000 3.916", "Sr 0.000 0.000 -3.916", "Sr 0.000 3.916 0.000", "Sr 0.000 -3.916 0.000", "Sr 3.916 0.000 0.000", "Sr -3.916 0.000 0.000"], "notes": ["Some starts went lower by distorting the host throughout the cell, and those forms weren't taken."]}, "lattice_strain": {"method": "r²SCAN in VASP 6.6.1 (our patched build): the doped cell's stress, less the undoped cell's and corrected for the plane waves' cutoff and the forces left on its atoms, over the host's stiffness. This is the strain that would free the cell, to first order, averaged over the dopant's orientations. It includes the free carriers' own effect. The bands below are at the undoped lattice, and the gap's further change is the undoped host's under this strain, in r²SCAN.", "known_error": "Against measured lattices, for 17 dopants in Si, Ge, diamond, GaAs, GaSb and two oxides, the median error in the strain over the dopants' density was 0.25 Å³, or 9%, with every sign right, which passed our check. In those oxides, Nb's in SrTiO₃ was 1% too large, and Sn's in In₂O₃ 37% too small. It has no layered host.", "mean_linear_strain_percent": 0.028, "linear_strain_over_the_dopants'_density_ang3": 0.44, "gap's_further_change_eV": -0.002}, "bands": {"method": "Each method is a self-consistent run in VASP 6.6.1 (our patched build) on the structure above, with a Gaussian smearing of 0.08 eV and no spin–orbit coupling. Our own script unfolds its orbitals by projecting them on the host's Bloch states. A doped cell's band edge is where most of the weight of the host's edge state has gone, so the dopant's own states may lie in the gap beyond it. Where the dopant splits degenerate states, an edge or valley is the mean of those that fold onto one k-point of the cell. Changes are from the same cell with no dopant, and an edge's own shift is against the mean potential at the cores of the host's atoms beyond the dopant's neighbours. A share on an atom is that of the weight within all the atoms' spheres. Carriers count as free where over half of their orbital (or 35%, if that gives a whole number of them) lies on the host's few states nearest the edge, or nearly all on its nearest dozen, and the edge itself holds some. Two filled orbitals that share one such state evenly count as one. The plane waves reach 430 eV, with the PAW files La_GW, O_GW, Sr_sv and Ti_sv. The undoped host's Fermi surface for that many carriers comes from fine k-meshes of its primitive cell, in the same method, at 0 K, and gives the rigid bands' values. The unfolded band's shift and slope at 4 pairs of k-points then give the values with the dopant, and those with the same carriers in a uniform background in its place. Those points lie away from the array's Bragg planes, on HSE06's surface for the nearest of 0.5, 1, 2 or 3 carriers in the cell. An ordered array also slows an orbital just by mixing in the host's states that it folds nearby, as a random alloy wouldn't. So the slope is divided by that which the same mixture of up to 14 of the nearest would have in the rigid bands. The Fermi level and the edges keep the array's repulsion between those states, except among nearly level ones, whose mean is taken. The optical mass is ne²/ε₀ωp², with ωp unscreened, so a measured plasma edge lies lower by about √ε∞. It has no enhancement by phonons. None of these functionals has the carriers' dynamical screening, which narrows a real doped crystal's gap, and only the hybrid has part of their exchange. The array folds host states near the conduction edge onto each other, and the dopant's self-consistent potential mixes them. The scattering potential is the root-mean-square matrix element between those that first become nearly level, about 0.04 eV from the edge and 0.54 Å⁻¹ apart, times the cell's volume. Where a second band is nearly level at the same wavevector, the mean includes the element with it too, which may be zero by symmetry. In the Born approximation the rate of scattering between them goes as its square. It isn't a mobility, and says nothing of scattering between other states. It's left out where the dopant mixes them strongly with further levels.", "known_error": "The masses missed our check against measured plasma energies: for 10 pairs of host and dopant, HSE06's median error was 32%, and the meta-GGAs' 19 to 34%. In HSE06, Mo in In₂O₃ got no mass, and counts as a miss. P in Ge was within 1%, Sn in In₂O₃ about 10% too light, C in GaAs 45% too heavy, and Nb in SrTiO₃ 65% too light. Two labs' masses for Al in ZnO themselves differ by a factor of 1.8. The rise of the absorption edge, or of the Fermi level over the valence edge, missed our check: for 10 donors in oxides and GaN, HSE06's was always above the measured one, by a median of 0.24 eV, or 82%, and the meta-GGAs' by 0.23 to 0.29 eV. It had the right order in 39 of the 41 pairs of one lab's samples that differ by over 0.05 eV. The gap's narrowing by carriers missed our check: for Si in β-Ga₂O₃ and Zn in GaAs, HSE06 gave only about 12% of that inferred from measurements, and the meta-GGAs about 5%. In our tests on F in ZnO and Al in Si, a cutoff of 620 eV with finer grids moved the meta-GGAs' change of gap, Fermi level and mass by at most 1%. For Al in 54 atoms of Si, a finer k-mesh moved HSE06's by 3%, 1% and under 1%. The array's shape matters. For 147 dopants in two shapes of cell, scaled to one concentration, r²SCAN's change of gap differed by a median of 0.012 eV (28% of it), and for one in ten by over 0.04 eV, or more than its own size. Between two shapes of cell, for 120 donors and acceptors in r²SCAN, the dopant's effect on the Fermi level differed by a median of 0.006 eV (2% of its depth), and for one in ten by over 0.04 eV (9%). Its effect on the mass differed by under 4% of the mass for nine in ten.", "r²SCAN, a meta-GGA": {"k_mesh": "4×4×4, shifted off Γ", "spin": "It was run without spin.", "outcome": "Each dopant gives 1 free electron to the host's conduction band, or 6.2×10²⁰ cm⁻³.", "undoped_gap_eV": 2.279, "gap_change_eV": 0.071, "conduction_edge": {"shift_eV": 0.036, "weight_kept_percent": 100, "on_the_dopant_percent": 0.1}, "valence_edge": {"shift_eV": -0.035, "weight_kept_percent": 100, "on_the_dopant_percent": 0.1, "split_between": [{"shift_eV": -0.094, "weight_percent": 8}, {"shift_eV": -0.03, "weight_percent": 91}]}, "free_electrons": {"with_the_dopant": {"fermi_level_above_the_conduction_edge_eV": 0.111, "fermi_level_above_the_valence_edge_eV": 2.461, "optical_mass_in_electron_masses": 0.723, "unscreened_plasma_energy_eV": 1.09}, "undoped_in_a_uniform_background": {"gap_change_eV": 0.052, "fermi_level_above_the_conduction_edge_eV": 0.112, "optical_mass_in_electron_masses": 0.714, "unscreened_plasma_energy_eV": 1.1}, "undoped_with_rigid_bands": {"fermi_level_above_the_conduction_edge_eV": 0.112, "optical_mass_in_electron_masses": 0.711, "unscreened_plasma_energy_eV": 1.1, "states_at_the_fermi_level_per_eV_cm3": 9.3e+21}, "rigid_bands'_change_with_spin_orbit_coupling": {"fermi_level's_depth_eV": 0.009, "optical_mass_percent": 2}}, "band_at_the_fermi_surface": {"slope_over_the_undoped_band's": 0.98, "at_each_pair_of_k_points": [0.98, 0.98, 0.98, 0.98], "with_only_the_seven_nearest_put_down_to_the_array": 0.98, "with_the_array's_own_slowing": 0.98, "weight_kept_percent": 99, "on_the_dopant_percent": 0.2, "on_the_replaced_atom_when_undoped_percent": 0.1}, "scattering_potential_for_electrons_eV_ang3": 2.0}, "TASK, a meta-GGA made for band gaps": {"k_mesh": "4×4×4, shifted off Γ", "spin": "It was run without spin.", "outcome": "Each dopant gives 1 free electron to the host's conduction band, or 6.2×10²⁰ cm⁻³.", "undoped_gap_eV": 2.708, "gap_change_eV": 0.079, "conduction_edge": {"shift_eV": 0.042, "weight_kept_percent": 100, "on_the_dopant_percent": 0.1}, "valence_edge": {"shift_eV": -0.037, "weight_kept_percent": 100, "on_the_dopant_percent": 0.1, "split_between": [{"shift_eV": -0.091, "weight_percent": 11}, {"shift_eV": -0.03, "weight_percent": 88}]}, "free_electrons": {"with_the_dopant": {"fermi_level_above_the_conduction_edge_eV": 0.102, "fermi_level_above_the_valence_edge_eV": 2.89, "optical_mass_in_electron_masses": 0.751, "unscreened_plasma_energy_eV": 1.07}, "undoped_in_a_uniform_background": {"gap_change_eV": 0.059, "fermi_level_above_the_conduction_edge_eV": 0.103, "optical_mass_in_electron_masses": 0.742, "unscreened_plasma_energy_eV": 1.07}, "undoped_with_rigid_bands": {"fermi_level_above_the_conduction_edge_eV": 0.102, "optical_mass_in_electron_masses": 0.744, "unscreened_plasma_energy_eV": 1.07, "states_at_the_fermi_level_per_eV_cm3": 1e+22}}, "band_at_the_fermi_surface": {"slope_over_the_undoped_band's": 0.99, "at_each_pair_of_k_points": [0.99, 1.0, 1.0, 0.98], "with_only_the_seven_nearest_put_down_to_the_array": 0.99, "with_the_array's_own_slowing": 0.99, "weight_kept_percent": 100, "on_the_dopant_percent": 0.2, "on_the_replaced_atom_when_undoped_percent": 0.1}, "scattering_potential_for_electrons_eV_ang3": 2.0}, "LAK, a meta-GGA made for gaps and bonding": {"k_mesh": "4×4×4, shifted off Γ", "spin": "It was run without spin.", "outcome": "Each dopant gives 1 free electron to the host's conduction band, or 6.2×10²⁰ cm⁻³.", "undoped_gap_eV": 2.488, "gap_change_eV": 0.072, "conduction_edge": {"shift_eV": 0.035, "weight_kept_percent": 100, "on_the_dopant_percent": 0.1}, "valence_edge": {"shift_eV": -0.036, "weight_kept_percent": 100, "on_the_dopant_percent": 0.1, "split_between": [{"shift_eV": -0.095, "weight_percent": 8}, {"shift_eV": -0.031, "weight_percent": 91}]}, "free_electrons": {"with_the_dopant": {"fermi_level_above_the_conduction_edge_eV": 0.107, "fermi_level_above_the_valence_edge_eV": 2.667, "optical_mass_in_electron_masses": 0.756, "unscreened_plasma_energy_eV": 1.06}, "undoped_in_a_uniform_background": {"gap_change_eV": 0.053, "fermi_level_above_the_conduction_edge_eV": 0.109, "optical_mass_in_electron_masses": 0.747, "unscreened_plasma_energy_eV": 1.07}, "undoped_with_rigid_bands": {"fermi_level_above_the_conduction_edge_eV": 0.108, "optical_mass_in_electron_masses": 0.745, "unscreened_plasma_energy_eV": 1.07, "states_at_the_fermi_level_per_eV_cm3": 9.5e+21}}, "band_at_the_fermi_surface": {"slope_over_the_undoped_band's": 0.99, "at_each_pair_of_k_points": [0.99, 0.99, 0.99, 0.99], "with_only_the_seven_nearest_put_down_to_the_array": 0.99, "with_the_array's_own_slowing": 0.99, "weight_kept_percent": 99, "on_the_dopant_percent": 0.2, "on_the_replaced_atom_when_undoped_percent": 0.1}, "scattering_potential_for_electrons_eV_ang3": 3.0}, "no_result": {"HSE06": "It wasn't run in this cell."}, "agreement": "The methods agree on the number of free carriers. At the undoped lattice the gap widens in r²SCAN, TASK and LAK. Against the rigid bands', the optical mass changes by no more than 8% in r²SCAN, TASK and LAK."}, "run_times": ["PBEsol relaxation of a doped cell in VASP, 6 runs (80 atoms): 627 to 2,588 s each on 8 vCPUs (AMD EPYC, Intel Xeon).", "r²SCAN relaxation of a doped cell in VASP, 4 runs (80 to 135 atoms): 1,329 to 9,473 s each on 32 vCPUs (AMD EPYC, Intel Xeon).", "r²SCAN bands of the doped cell in VASP (135 atoms): 2,064 s on 32 vCPUs (AMD EPYC).", "r²SCAN stress of the doped cell in VASP (135 atoms): 1,561 s on 32 vCPUs (AMD EPYC).", "r²SCAN stress of the undoped cell in VASP (135 atoms): 1,156 s on 32 vCPUs (AMD EPYC).", "r²SCAN bands of the undoped cell in VASP (135 atoms): 1,382 s on 32 vCPUs (AMD EPYC).", "r²SCAN bands of the undoped cell with carriers in a uniform background in VASP (135 atoms): 2,423 s on 32 vCPUs (Intel Xeon).", "TASK bands of the doped cell in VASP (135 atoms): 2,325 s on 32 vCPUs (AMD EPYC).", "TASK bands of the undoped cell in VASP (135 atoms): 2,376 s on 32 vCPUs (AMD EPYC).", "TASK bands of the undoped cell with carriers in a uniform background in VASP (135 atoms): 2,158 s on 32 vCPUs (AMD EPYC).", "LAK bands of the doped cell in VASP (135 atoms): 1,580 s on 32 vCPUs (Intel Xeon).", "LAK bands of the undoped cell in VASP (135 atoms): 1,164 s on 32 vCPUs (AMD EPYC).", "LAK bands of the undoped cell with carriers in a uniform background in VASP (135 atoms): 1,517 s on 32 vCPUs (AMD EPYC)."]}